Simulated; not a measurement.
{"formula": "MgTe2O5", "space_group": "Pbcn", "property": "point defect", "of": {"defect": "interstitial O"}, "method": {"name": "HSE06 supercell at one k-point, with the atoms held where r²SCAN left them after a search in PBEsol, and corrected for its size", "program": "VASP 6.6.1, with our DFT code for the band gap and the permittivities, and pydefect 0.10.1 for the correction"}, "notes": ["Charges from 0 to −2 were calculated, in a supercell of 128 atoms whose images lie 12.9 Å apart. There, at one mean-value k-point, away from Γ, VASP relaxed nine defect structures with PBEsol, and then, with r²SCAN, the best at each charge that the defect held. A relaxation stops, often at its first step in the second functional, once it is predicted to gain under 4 meV more in the first or 8 meV in the second, and that gain is counted. One that runs out of steps may have up to 50 meV left. The size correction (after Kumagai and Oba) uses a static permittivity of 8 to 21 by axis.", "Each charge's spin was chosen at a k-point that splits degenerate levels, and in PBEsol unless another came close there, so a higher one may be the true one. Only its likeliest places were calculated, so a lower one may have been missed. Only the nearest neighbours are listed, so longer bonds may be left out.", "The remaining notes are on the crystal's structure and ground state.", "The gap in r²SCAN is typically 20 to 30% too narrow, by our tests."], "caution": "Some of these results are doubtful; see the notes after them.", "structure": {"cell": {"a": 7.291, "b": 10.697, "c": 5.988}, "sites": [["Mg", "4c", 0, 0.0574, 0.25], ["Te", "8d", 0.1347, 0.3455, 0.009], ["O", "4c", 0, 0.4372, 0.25], ["O", "8d", 0.1485, 0.066, 0.5504], ["O", "8d", 0.1897, 0.2051, 0.1832]], "relaxed_in": "r²SCAN", "starting_structure": "a measured one from the Crystallography Open Database"}, "values": {"host_band_gap_eV": 3.37, "stable_charges": [0, -1, -2], "further_charges_may_be_stable": true, "transition_levels": [{"charges": "0/-1", "above_valence_band_eV": 1.28, "below_conduction_band_eV": 2.09}, {"charges": "-1/-2", "above_valence_band_eV": 1.36, "below_conduction_band_eV": 2.01}]}, "ground_state": {"method": "r²SCAN", "program": "our DFT code", "energy_above_hull_meV_per_atom": 10, "magnetic_order": "none"}, "notes_on_the_results": {"notes": ["VASP then ran HSE06 on four of the defect's structures and on the perfect cell, with the atoms held. Those are the states that were stable in r²SCAN or might become so, and the hybrid hasn't tested any other charge. The valence-band top is the perfect cell's highest level, moved by r²SCAN's step from its k-point to the true top, and the gap of 3.4 eV is HSE06's by our DFT code. These values leave out spin–orbit coupling, which narrows the ground state's gap by 0.05 eV.", "As the Fermi level rises through the gap, the defect's charge goes from 0 to −1, then −2. (0/−1) lies 1.28 eV above the valence-band top and 2.09 eV below the conduction-band bottom. (−1/−2) lies 1.36 eV above the valence-band top and 2.01 eV below the conduction-band bottom. No positive state was found to be stable in the gap.", "Counting from the valence-band top, the study from r²SCAN's energies, in the same gap, has (0/−1) at 1.21 eV; (−1/−2) at 1.41 eV.", "At a charge of −2, it has 2 Te at 1.94 to 1.99 Å, and one O atom has moved 0.9 Å away from it. At a charge of −1, with one unpaired electron and 66% of the atoms' spin on one Te and two O, it has 2 Te at 1.99 Å, and one O atom has moved 0.9 Å away from it. At a charge of 0, it has 1 Te at 1.83 Å, and one O atom has moved 0.9 Å away from it.", "No run was made at a positive charge, since the search stops where PBEsol shows no level of the defect's own for more holes, so such a state isn't ruled out.", "The charge −1 is stable by only 0.04 eV, which is within this method's error, so it may not be stable at all. HSE06 often makes so wide a gap too narrow, by a few tenths of an eV or, in the widest, by over 2 eV, so levels may lie further from one edge or both than is given, and one just inside the true gap may be missed."], "on_the_method": {"known_error": "This sort of defect wasn't checked systematically, but donors' levels deeper than 0.1 eV were 0.3 eV from measured ones on average, and anion vacancies' 0.5 eV."}}, "run_times": {"this_property": ["Our DFT code, r²SCAN single point (32 atoms, 24 k-points): 17 s on 4 vCPUs (AMD EPYC).", "Our DFT code, HSE06 single point with band energies (32 atoms, 24 k-points, bands at 1 k-point): 3.0 min on 16 vCPUs (AMD EPYC).", "Our DFT code, r²SCAN single point with band energies (32 atoms, 54 k-points, bands at 4 k-points): 11 s on 16 vCPUs (AMD EPYC).", "Our DFT code, r²SCAN DFPT Γ-point phonons, permittivity and Born charges with their ground state (32 atoms, 36 k-points, further k-points of its own for the field's response): 3.0 min on 16 vCPUs (Intel Xeon).", "pydefect, finite-size charge corrections, 16 runs: 2 to 10 s each on 4 vCPUs, summing to 54 s.", "Its runs, timed or not, include those on the perfect crystal, and the semilocal search for the defect's structures."]}}